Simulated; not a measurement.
{"formula": "Au7Zn2Ga2", "space_group": "Imm2", "property": "orbital make-up of the electronic states", "method": {"name": "r²SCAN, with Löwdin's projections of the states", "program": "our DFT code", "known_error": "In our tests on 61 crystals, our DFT code and VASP agreed within 0.05 eV on a centre and 1 point on a share nine times in ten, but another choice of orbitals often changes a share by 10 to 60% of itself, and typically moves a centre by 0.1 eV, or by 0.3 for an early metal's d and 0.7 for a metal's p."}, "notes": ["Our DFT code projects the states on free atoms' orbitals, made orthogonal by Löwdin's method, and our own script averages over energy, so counts and shares are approximate.", "A shell's centre is the mean energy of the middle 80% of its filled states, over all its element's atoms, and its marks are the means around their 10% and 90% points. Its count includes its share of the bonds, so a formally empty shell has one too.", "In our tests against measurement (in arXiv:1505.05245 and arXiv:2007.11150), r²SCAN put the d states of Zn and Cd 1.6 to 3.2 eV too high.", "Energies are from the Fermi level, and states are counted down to −12 eV, or −17 for Zn 3d, Ga 4s and Ga 4p. A shell may have gaps between its marks, so its centre is a mean and needn't be a level. Weight in a distant band can pull a mark far out, and the centre too.", "Densities of states are of both spins, and are converged to about 5%, except beside narrow peaks and in dips. Those at the Fermi level are averaged over about 0.1 eV, so beside a steep edge they take in its tail.", "These states are calculated without spin–orbit coupling, which would split Au 5d."], "caution": "Some of these results are doubtful; see the notes after them.", "structure": {"cell": {"a": 4.257, "b": 12.416, "c": 7.011}, "sites": [["Au", "2a", 0, 0, 0], ["Au", "4d", 0, 0.1391, 0.3291], ["Au", "4d", 0, 0.3399, 0.5437], ["Au", "4d", 0, 0.3642, 0.1151], ["Zn", "2a", 0, 0, 0.6223], ["Zn", "2b", 0, 0.5, 0.8056], ["Ga", "4d", 0, 0.1954, 0.8284]], "relaxed_in": "r²SCAN", "starting_structure": "a calculated one from the Alexandria database"}, "values": {"filled_shells": {"Au 5d": {"electrons_per_atom": 9.7, "centre_eV": -4.9, "lower_mark_eV": -6.7, "upper_mark_eV": -3.3}, "Zn 3d": {"electrons_per_atom": 10.0, "centre_eV": -7.85, "lower_mark_eV": -8.1, "upper_mark_eV": -6.7}, "Ga 4s": {"electrons_per_atom": 1.4, "centre_eV": -6.99, "lower_mark_eV": -9.9, "upper_mark_eV": -1.1}, "Ga 4p": {"electrons_per_atom": 2.6, "centre_eV": -4.29, "lower_mark_eV": -7.8, "upper_mark_eV": -0.7}}, "states_at_the_fermi_level_per_eV_per_atom": 0.28, "mean_states_per_eV_per_atom_in_ranges_from_the_fermi_level": {"−1.5 to 0 eV": 0.29, "−0.3 to 0 eV": 0.28, "0 to 0.3 eV": 0.27, "0 to 1.5 eV": 0.27}, "shares_at_the_fermi_level_percent": {"Ga 4p": 24, "Au 5d": 19, "Ga 4s": 10, "the rest": 46}, "states_at_the_fermi_level_per_eV_per_atom_of_its_element": {"Au 5d": 0.084, "Zn 3d": 0.007, "Ga 4s": 0.15, "Ga 4p": 0.37}}, "ground_state": {"method": "r²SCAN", "program": "our DFT code", "energy_above_hull_meV_per_atom": 61, "magnetic_order": "none"}, "notes_on_the_results": {"notes": ["Within 1.5 eV of the Fermi level the density of states, per eV and atom and averaged over about 0.1 eV, is highest (0.33) at +1.40 eV. Within 1.5 eV of the Fermi level it is lowest (0.22) at +0.70 eV.", "The rest of the states lies in shells that aren't named, such as most elements' outer s, or in no orbital, as between the atoms. At the Fermi level it is so large that the named shells are a poor description. Most metals' empty p shells aren't projected on, so their neighbours' counts and shares take in part of that weight."]}, "run_times": {"this_property": ["Our DFT code, r²SCAN single point with density of states (11 atoms, 9×9×9 k-mesh, 16×16×16 k-mesh for the density of states): 2.0 min on 16 vCPUs (AMD EPYC)."]}}